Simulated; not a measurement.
{"formula": "La2Ni2ZnGa3", "space_group": "Cmmm", "property": "optical response and colour of a metal", "method": {"name": "r²SCAN", "program": "dft", "known_error": "In our tests on 21 metals, its reflectance near 633 nm missed the measured one by 4 percentage points in the median, but by 19 to 28 in copper, TiN and AuAl₂, and in an earlier test by 38 in VN."}, "notes": ["The spectrum is that of independent particles, without local fields or spin–orbit coupling. The free electrons' damping isn't calculated, but taken as 0.1 eV. The transitions between bands are smeared by 0.1 eV, and their lifetimes, which would smooth peaks and dips, are left out.", "A reflectance is a flat surface's at normal incidence, and the colour is that of its mirror reflection in daylight. They and ε are means over polarisations. The film is free-standing and has that mean ε, and the sunlight is AM1.5G. The sphere is far smaller than the wavelength, and a value for a range is a mean over photon energy.", "r²SCAN misplaces the f levels of La, so the transitions from or to them are unreliable.", "The lowest plasmon is taken as the first energy at which ε₁ rises through zero with an ε₂ under 2, or under 5 if that zero is sharp. The strongest peak of energy loss can lie far higher. Over 8 eV ε₁ often grazes zero, so the plasmon can be many eV wide, and another zero could have counted. Its energy hasn't been tested against measurement."], "values": {"unscreened_plasma_energy_of_free_electrons_eV": 3.7, "least_unscreened_plasma_energy_over_polarisations_eV": 2.82, "polarisation_of_plasmon_and_onset": "along c", "lowest_plasmon_eV": 13.16, "interband_onset_eV": null, "reflectance_percent": {"450 nm": 48, "550 nm": 49, "633 nm": 51, "650 nm": 52}, "permittivity_at_633_nm": {"ε1": -1.8, "ε2": 16}, "interband_ε2": {"0.5 eV": 46, "0.75 eV": 44, "1 eV": 28, "1.25 eV": 21, "1.5 eV": 21, "2 eV": 15, "3 eV": 10, "5 eV": 8.5}, "plasmonic_quality_−ε1/ε2_at_633_nm": 0.11, "colour_CIELAB": {"L*": 76, "a*": 1, "b*": 2, "C*": 2}, "sunlight_absorbed_by_an_opaque_piece_percent": 44, "daylight_through_a_10_nm_film_percent": 30, "width_of_hyperbolic_range_eV": 0.0, "absorption_of_a_small_sphere_in_water_um2_per_um3": {"400 to 700 nm": 20, "700 to 1350 nm": 6.5}, "mean_interband_ε2_from_800_to_2500_nm": 31}, "structure": {"cell": {"a": 4.269, "b": 17.435, "c": 4.235}, "sites": [["La", "4i", 0, 0.3584, 0], ["Ni", "4j", 0, 0.0702, 0.5], ["Zn", "2c", 0.5, 0, 0.5], ["Ga", "2a", 0, 0, 0], ["Ga", "4j", 0, 0.2091, 0.5]], "relaxed_in": "r²SCAN", "starting_structure": "a calculated one, made by putting other elements into a structure from the Materials Project or the Crystallography Open Database and relaxing it with the learned potential PET-OMat"}, "ground_state": {"method": "r²SCAN", "program": "dft", "energy_above_hull_meV_per_atom": 7, "magnetic_order": "none"}, "notes_on_the_results": {"notes": ["The free electrons' plasma energy is 3.70 eV (3.7 along a, 2.8 along b and 4.4 along c). The plasmon is given for light polarised along c, where the crystal conducts best. That polarisation's ε₁ first rises through zero at 1.90 eV, but with an ε₂ of 13 that is too damped to count as a plasmon. The lowest zero that is sharp, or has little loss, is the plasmon at 13.16 eV.", "For light polarised along c, the ε₂ of the transitions between bands is already over 1 at 0.3 eV, the lowest energy that is looked at, so no onset is given. A clear window, in which it stays under 1 just above the plasmon, is looked for only where the plasmon lies under 5 eV.", "At 633 nm, by axis, ε is −0.84 + 12i along a, −5.1 + 21i along b and 0.58 + 14i along c. Depending on the polarisation, it reflects 47% along a, 59% along b and 47% along c, a contrast of 13 points by the unrounded values.", "The absorption of a small sphere of it in water has no strong, clear peak between 0.5 and 5 eV, but rises to 56 μm² per μm³ by 5 eV. The sphere's plasmon needs ε₁ near −3.5 and a small ε₂.", "From 1.90 eV to 2.71 eV, ε₁ is negative for one polarisation and positive for another, and that is the widest of several such stretches. But to count as hyperbolic it has to be larger in size than ε₂ in both, and no such range is 0.05 eV wide. Within that stretch it comes nearest at 2.44 eV, where ε is 2.5 + 14i along a, −3.7 + 15i along b and −1.8 + 12i along c."]}, "run_times": {"this_property": ["r²SCAN single point with independent-particle optics (8 atoms, 384 k-points, 192-point k-mesh for the optics, 137 bands, k·p interpolation between the k-points): 1.7 min on 4 vCPUs (AMD EPYC)."]}}